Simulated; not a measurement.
{"formula": "Cu2SiTe2Se", "space_group": "Cmc2_1", "property": "band gap under pressure", "method": {"name": "r²SCAN, from cells of slightly less and more volume with the shape and atoms relaxed, at 0 K", "program": "dft", "known_error": "In our tests of r²SCAN on nine mostly stiff crystals without moments, the gap's dE/d ln V was on average 1.0 eV from the measured one and its dE/dP 7 meV per GPa, though a soft crystal's error per GPa can be many times that."}, "notes": ["The slopes leave out spin–orbit coupling, which can change them.", "The remaining notes are on the crystal's structure and ground state.", "r²SCAN puts Cu's and Ag's filled d levels too high, so such a compound's gap is typically 0.6 to 1.1 eV too narrow, and can close."], "caution": "Some of these results are doubtful; see the notes after them.", "structure": {"cell": {"a": 12.328, "b": 7.022, "c": 6.695}, "sites": [["Cu", "8b", 0.1559, 0.1746, 0], ["Si", "4a", 0, 0.3454, 0.4967], ["Te", "8b", 0.1651, 0.1727, 0.3803], ["Se", "4a", 0, 0.34, 0.8654]], "relaxed_in": "r²SCAN", "starting_structure": "a calculated one from the Alexandria database"}, "values": {"gap_slope_with_pressure_meV_per_GPa": 13.4, "gap_slope_with_log_volume_eV": -0.83, "least_direct_gap_slope_with_log_volume_eV": -1.33, "hydrostatic_bulk_modulus_GPa": 61.5}, "ground_state": {"method": "r²SCAN", "program": "dft", "energy_above_hull_meV_per_atom": 65, "band_gap_eV": 0.49, "band_gap_with_spin_orbit_eV": 0.48, "magnetic_order": "none"}, "notes_on_the_results": {"notes": ["With 2% less and more volume (steps of 0.02 in ln V), and the shape and atoms relaxed, the pressure changes by +1.29 and −1.17 GPa, which is a bulk modulus of 61.5 GPa. Each 1% of volume changes a by 0.34%, b by 0.34% and c by 0.32%.", "The r²SCAN gap changes by +17 meV when squeezed and by −16 meV when stretched, so dE/d ln V is −0.83 eV and dE/dP is 13.4 meV per GPa.", "The least direct gap changes by +27 meV when squeezed and by −26 meV when stretched, so its dE/d ln V is −1.33 eV and its dE/dP is 21.7 meV per GPa.", "A slope of under 1 eV in the volume is within the method's error, so even its sign is unsure."]}, "run_times": {"this_property": ["r²SCAN relaxation in a fixed cell, 6 runs (12 atoms, 128 k-points): from 19 s (2 steps) to 34 s (5 steps) on 16 vCPUs (AMD EPYC), summing to 2.7 min.", "r²SCAN single point with band energies, 3 runs (12 atoms, 96 k-points, bands at 43 k-points): 41 to 61 s each on 4 vCPUs (AMD EPYC), summing to 2.4 min.", "Together these used 52 vCPU-minutes."]}}